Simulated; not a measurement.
{"formula": "La2MnGa10", "space_group": "I4/mmm", "property": "electric field gradients and quadrupole couplings", "method": {"name": "r²SCAN", "program": "dft", "known_error": "In our tests on 74 crystals, none a known magnet or with a U, 83 quadrupole couplings lay typically 10% from the measured ones, but small ones can be far off, and in four salts with nearly degenerate d orbitals Fe's Mössbauer splittings were mostly 1.6 to 3 times too large."}, "notes": ["The gradients are for atoms at rest. Vzz is the tensor's principal value of largest size. A coupling is the size of eQVzz/h, for the isotope's tabulated quadrupole moment Q (Stone, IAEA, INDC(NDS)-0833, 2021). A site's number counts its element's sites in the structure's order.", "The gradients are those of the magnetic state, whose order, uneven filling of the orbitals or slight distortion can give a site a gradient or an asymmetry that the structure's symmetry forbids. Where it makes a site's atoms differ, the largest is given. An NQR line leaves out the hyperfine field of that order, which would split it.", "The remaining notes are on the crystal's structure and ground state.", "r²SCAN can give a metal moments that are too large, or that the real one lacks, and can choose the wrong order."], "caution": "Some of these results are doubtful; see the notes after them.", "structure": {"cell": {"a": 4.342, "c": 26.897}, "sites": [["La", "4e", 0, 0, 0.1458], ["Mn", "2a", 0, 0, 0], ["Ga", "4d", 0, 0.5, 0.25], ["Ga", "4e", 0, 0, 0.3022], ["Ga", "4e", 0, 0, 0.3932], ["Ga", "8g", 0, 0.5, 0.052]], "relaxed_in": "r²SCAN", "starting_structure": "a guess, made by putting other elements into another crystal's structure, and relaxing or resizing it with learned potentials"}, "values": {"sites": {"La": {"Vzz_1e21_V_per_m2": 4.69, "asymmetry": 0.0, "isotope": "139La", "quadrupole_coupling_size_MHz": 23.4, "highest_NQR_line_MHz": 5.01}, "Mn": {"Vzz_1e21_V_per_m2": -4.1, "asymmetry": 0.0, "isotope": "55Mn", "quadrupole_coupling_size_MHz": 32.7, "highest_NQR_line_MHz": 9.82}, "Ga1": {"Vzz_1e21_V_per_m2": -5.47, "asymmetry": 0.0, "Vzz_axis": "along c", "isotope": "69Ga", "quadrupole_coupling_size_MHz": 22.6, "highest_NQR_line_MHz": 11.3}, "Ga2": {"Vzz_1e21_V_per_m2": -0.34, "asymmetry": 0.0, "Vzz_axis": "along c (towards a neighbouring Ga)", "isotope": "69Ga", "quadrupole_coupling_size_MHz": 1.41, "highest_NQR_line_MHz": 0.705}, "Ga3": {"Vzz_1e21_V_per_m2": 0.39, "asymmetry": 0.0, "Vzz_axis": "along c (towards a neighbouring Ga)", "isotope": "69Ga", "quadrupole_coupling_size_MHz": 1.63, "highest_NQR_line_MHz": 0.816}, "Ga4": {"Vzz_1e21_V_per_m2": 7.38, "asymmetry": 0.06, "Vzz_axis": "at right angles to c", "isotope": "69Ga", "quadrupole_coupling_size_MHz": 30.5, "highest_NQR_line_MHz": 15.3}}}, "ground_state": {"method": "r²SCAN", "program": "dft", "energy_above_hull_meV_per_atom": 12, "magnetic_order": "ferromagnetic", "kind_of_order_is_decided_in_this_method": false}, "notes_on_the_results": {"notes": ["At Ga2, a coarser mesh of k-points changes the gradient by 16%.", "At Ga3, a coarser mesh of k-points changes the gradient by 18%.", "By Löwdin's projections, Ga1's p orbital along the axis of Vzz holds 0.77 electrons, and the two across it 0.63 each on average; Ga3's p orbital along the axis of Vzz holds 0.73 electrons, and the two across it 0.75 each on average; Ga4's p orbital along the axis of Vzz holds 0.58 electrons, and the two across it 0.77 each on average. These counts move charge from anions to cations, so they compare only between sites with like neighbours, and to about 0.03 electron. In our tests an imbalance of under 0.2 electron followed the gradient poorly.", "At La and Mn, a coarser mesh of k-points may change the gradient by up to a quarter, or by 0.04 × 10²¹ V/m² where it is small.", "The remaining notes are on the crystal's structure and ground state.", "The magnetic order is undecided, since the lowest states are too close to rank with confidence."]}, "run_times": {"this_property": ["r²SCAN single point with electric field gradients, 2 runs (13 atoms, spin-polarised): 16 s (400 k-points) and 57 s (1,125 k-points) on 16 vCPUs (AMD EPYC).", "r²SCAN single point (13 atoms, 576 k-points, spin-polarised): 36 s on 16 vCPUs (AMD EPYC).", "Together these used 29 vCPU-minutes."]}}